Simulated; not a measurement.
{"formula": "C7H17Br2MnNO4", "space_group": "P2_1", "property": "magnetic ground state among collinear orders", "method": {"name": "r²SCAN+rVV10", "program": "dft", "known_error": "On insulators without a U in our tests, it told rightly whether a magnet has a net moment or is an antiferromagnet in 124 of 135, missed measured ordered moments by 0.4 μB on average, and gave an order to 9 of 22 that really have none. Its competing phases and elements may have used one too. Put on one zero, their energies agreed within 0.13 meV per atom in nine of ten, but about one magnetic run in fifty ended in another state."}, "notes": ["The moments are spins alone, and a site's is that within a sphere whose radius is about 0.4 of its atom's shortest bond.", "Without a U, the gap in r²SCAN+rVV10 of a compound with moments on an open d shell can be several times too narrow."], "caution": "Some of these results are doubtful; see the notes after them.", "structure": {"cell": {"a": 8.217, "b": 8.192, "c": 9.228, "beta": 91.36}, "sites": [["N", "2a", 0.1742, -0.002, 0.3339], ["H", "2a", 0.0914, 0.2395, 0.3644], ["H", "2a", 0.1068, 0.9845, 0.4265], ["H", "2a", 0.1084, 0.3482, 0.9182], ["H", "2a", 0.1151, 0.9313, 0.2536], ["H", "2a", 0.2079, 0.761, -0.0077], ["H", "2a", 0.2174, 0.3292, 0.6257], ["H", "2a", 0.2646, 0.4866, 0.7516], ["H", "2a", 0.343, 0.2836, 0.7804], ["H", "2a", 0.3472, 0.8383, 0.4313], ["H", "2a", 0.3559, 0.3526, 0.3774], ["H", "2a", 0.3802, 0.5187, 0.0206], ["H", "2a", 0.3902, 0.1113, 0.5365], ["H", "2a", 0.3957, 0.913, 0.2557], ["H", "2a", 0.4015, 0.5907, 0.2011], ["H", "2a", 0.4216, 0.2408, 0.2271], ["H", "2a", 0.4664, 0.7149, 0.0541], ["H", "2a", 0.4415, 0.593, 0.5786], ["Mn", "2a", 0.0025, 0.064, 0.8346], ["C", "2a", 0.1257, 0.2037, 0.1389], ["C", "2a", 0.1778, 0.1767, 0.2953], ["C", "2a", 0.2398, 0.356, 0.74], ["C", "2a", 0.347, 0.9448, 0.361], ["C", "2a", 0.3542, 0.2322, 0.3274], ["C", "2a", 0.3753, 0.6271, 0.0894], ["C", "2a", 0.4259, 0.0972, 0.4237], ["O", "2a", 0.0893, 0.0836, 0.0615], ["O", "2a", 0.0954, 0.3144, 0.8152], ["O", "2a", 0.1271, 0.3513, 0.096], ["O", "2a", 0.2171, 0.7004, 0.0841], ["Br", "2a", 0.1065, 0.5917, 0.4294], ["Br", "2a", 0.2586, 0.8904, 0.7779]], "relaxed_in": "r²SCAN+rVV10", "starting_structure": "a measured one from the Crystallography Open Database"}, "values": {"magnetic_order": "antiferromagnetic", "kind_of_order_is_decided_in_this_method": true, "net_moment_μB_per_formula_unit": 0.0, "site_moments_μB": {"Mn": [4.19, -4.19]}, "list_of_orders": [{"order": "spins opposed in all of the Mn–Mn pairs at 5.11 Å, all at 7.41 Å and all at 8.22 Å", "energy_meV_per_magnetic_atom": -1.2}, {"order": "the ground state's order (spins opposed in all of the Mn–Mn pairs at 5.11 Å, all at 7.41 Å and none at 8.22 Å)", "energy_meV_per_magnetic_atom": -1.2}, {"order": "spins opposed in all of the Mn–Mn pairs at 5.11 Å, none at 7.41 Å and none at 8.22 Å", "energy_meV_per_magnetic_atom": -1.2}, {"order": "spins opposed in all of the Mn–Mn pairs at 5.11 Å, none at 7.41 Å and all at 8.22 Å", "energy_meV_per_magnetic_atom": -1.2}, {"order": "parallel spins", "energy_meV_per_magnetic_atom": 0}]}, "ground_state": {"method": "r²SCAN+rVV10", "program": "dft", "energy_above_hull_meV_per_atom": 119}, "notes_on_the_results": {"notes": ["By their coarse meshes of k-points, the list's energies can be several meV off.", "Spins are opposed in all of the Mn–Mn pairs at 5.11 Å. The spins form alternating (010) layers, 4.1 Å apart.", "This is the lowest state found from ten collinear starts. The list's distances and energies, per Mn, are from rougher runs with fewer k-points, on the structure relaxed from parallel spins. With the full k-points, and relaxed only where that promised a gain, this state lies 1.2 meV per Mn below parallel spins. Relaxing this order promised next to no gain, so its structure is the one to which the parallel start relaxed. The list leaves out further states, from −0.7 up."]}}